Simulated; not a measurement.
{"material": "Pm-3m LaB₆(111) on I4/mmm Pt₂Si(100)", "family": "joints between two conductors", "design": {"substrate": "Pt2Si", "film": "LaB6", "fit": 1}, "method": "One abrupt interface between two stoichiometric slabs in vacuum, at 0 K, with the film strained to the substrate. Each crystal was relaxed beforehand in r²SCAN+rVV10 in VASP. The learned potential PET-MAD ranked its faces and endings, and with D3 chose the arrangement, and but for a ferromagnet set the film's thinning and inner displacements and each slab's far face, which DFT holds as they are. r²SCAN+rVV10 in our DFT code (PAW, 480 eV, dipole correction) relaxed up to 6 Å on each side of the interface, and the same atoms of each slab alone, for up to three pairs of endings. The values are those of the pair with the highest work of separation less what its two cuts cost in the potential.", "check_against_measurements": {"summary": "The works were compared with published values for 30 pairs. The 6 pairs of solid elements, whose values rest on estimated surface energies, were 0.27 J/m² off (root mean square), but the 24 of a metal on a carbide, nitride or boride, mostly measured as liquid drops and then raised by 28% (the median by which the solid metals' calculated surface energies exceed their liquids' measured surface tensions), were 1.3 J/m² too high on average, and their differences hardly beat predicting none (1.15 against 1.26 J/m²). The work functions of 41 faces, nearly all of elements, were 0.31 eV off, and 0.11 eV too low on average. Works between other compounds, and the distance, are unchecked. About a fifth of the library was added after this comparison: most of its magnets, ordered alloys and semimetals, every crystal of over 24 atoms, and those with Pr, Nd or a noble gas.", "properties": {"work of separation": {"bar": "missed, with an error in a change of 1.18 J/m², against a bar of 0.45 and 1.44 for predicting no change", "least_change_taken_as_resolved": "1.45 J/m²"}, "contact potential": {"bar": "missed, with an error in a change of 0.41 eV, against a bar of 0.30 and 0.82 for predicting no change", "least_change_taken_as_resolved": "0.45 eV"}}}, "warnings": ["Nothing tests whether the two crystals would react, or whether this interface could be grown. Other faces, endings or oxygen contents can give very different values."], "substrate": {"formula": "Pt2Si", "space_group": "I4/mmm", "lattice_lengths_A": [3.938, 3.938, 5.954], "face": "(100)", "cells_in_the_ending": 1, "outer_planes_before_relaxing": "Pt₂Si, Pt₂Si at 2.0 Å", "bare_work_function_eV": 5.33}, "film": {"formula": "LaB6", "space_group": "Pm-3m", "lattice_lengths_A": [4.148, 4.148, 4.148], "face": "(111)", "cells_in_the_ending": 1, "outer_planes_before_relaxing": "B₃, La at 0.5 Å, B₃ at 1.0 Å, B₃ at 2.4 Å", "bare_work_function_eV": 3.9}, "fit": "4 cells of LaB₆(111) on 5 of Pt₂Si(100), with [10-1] along [001], in 117.2 Å² and 230 atoms; the film is strained by +1.5% and −3.1% in the plane and +0.6% along its normal", "values": {"work_of_separation_J_per_m2": 2.21, "shortest_distance_across_A": 2.02, "contact_potential_eV": -1.43}, "standard_errors": {}, "definitions": {"work_of_separation_J_per_m2": "The energy to part the interface into two relaxed slabs, with the film still strained.", "shortest_distance_across_A": "The shortest distance between an atom of the substrate and one of the film.", "contact_potential_eV": "The film's work function less the substrate's, on the bare faces that join."}, "search": ["the learned potential PET-MAD, with D3's dispersion, relaxed 32 placings, and has a work of separation of 2.17 J/m² for this one", "Pt₂Si ends, before relaxing and in one cell of its face, in Pt₂Si, Pt₂Si at 2.0 Å", "LaB₆ ends, before relaxing and in one cell of its face, in B₃, La at 0.5 Å, B₃ at 1.0 Å, B₃ at 2.4 Å"], "other_endings": [], "bonding": "shortest distance across 2.02 Å (B–Si, the film's atom first); contacts within 1.17 times their covalent radii and 0.7 Å of both atoms' shortest: B–Si 2.6 per nm² at 2.02–2.22 Å, B–Pt 11.9 per nm² at 2.17–2.53 Å, La–Si 0.9 per nm² at 2.97 Å", "structure": {"cell_A": [[0.0, 5.954, 0.0], [-19.689, 0.0, 0.0], [0.0, 0.0, 35.84]], "symbols": "Pt Pt Si Pt Pt Si Pt Pt Si Pt Pt Si Pt Pt Si Pt Pt Si Pt Pt Si Pt Pt Si Pt Pt Si Pt Pt Si Pt Pt Si Pt Pt Si Pt Pt Si Pt Pt Si Pt Pt Si Pt Pt Si Pt Pt Si Pt Pt Si Pt Pt Si Pt Pt Si Pt Pt Si Pt Pt Si Pt Pt Si Pt Pt Si Pt Pt Si Pt Pt Si Pt Pt Si Pt Pt Si Pt Pt Si Pt Pt Si B B B La B B B B B B La B B B B B B La B B B B B B La B B B B B B La B B B B B B La B B B B B B La B B B B B B La B B B B B B La B B B B B B La B B B B B B La B B B B B B La B B B B B B La B B B B B B La B B B B B B La B B B B B B La B B B B B B La B B B B B B La B B B B B B La B B B B B B La B B B", "substrate_atoms": 90, "positions_from_the_learned_potential_A": [[-15.75, 1.57, 6.84], [-15.75, 4.38, 6.84], [-13.78, 2.98, 6.77], [-13.78, 4.48, 8.78], [-13.78, 1.47, 8.78], [-15.75, 0.0, 8.66], [-15.75, 1.48, 10.72], [-15.75, 4.47, 10.72], [-13.78, 2.98, 10.71], [-13.81, 4.47, 12.66], [-13.81, 1.48, 12.66], [-15.76, 5.95, 12.71], [-15.71, 1.48, 14.71], [-15.71, 4.46, 14.71], [-13.78, 2.97, 14.65], [-13.63, 4.37, 16.64], [-13.62, 1.58, 16.64], [-15.68, 5.94, 16.66], [-11.82, 1.57, 6.84], [-11.82, 4.38, 6.84], [-9.85, 2.98, 6.77], [-9.85, 4.48, 8.78], [-9.85, 1.47, 8.78], [-11.81, 0.0, 8.66], [-11.81, 1.48, 10.72], [-11.81, 4.47, 10.72], [-9.84, 2.98, 10.71], [-9.8, 4.47, 12.67], [-9.8, 1.49, 12.66], [-11.8, 5.95, 12.63], [-11.81, 1.53, 14.49], [-11.81, 4.42, 14.49], [-9.83, 2.98, 14.67], [-10.08, 4.44, 16.7], [-10.09, 1.53, 16.71], [-11.88, 5.95, 16.35], [-7.88, 1.57, 6.84], [-7.88, 4.38, 6.84], [-5.91, 2.98, 6.77], [-5.91, 4.48, 8.78], [-5.91, 1.47, 8.78], [-7.88, 0.0, 8.66], [-7.88, 1.48, 10.72], [-7.88, 4.47, 10.72], [-5.91, 2.98, 10.71], [-5.93, 4.44, 12.74], [-5.93, 1.51, 12.73], [-7.86, 0.0, 12.73], [-7.93, 1.47, 14.76], [-7.93, 4.48, 14.76], [-5.95, 2.98, 14.79], [-5.86, 4.55, 16.69], [-5.87, 1.42, 16.69], [-8.06, 0.01, 16.76], [-3.94, 1.57, 6.84], [-3.94, 4.38, 6.84], [-1.97, 2.98, 6.77], [-1.97, 4.48, 8.78], [-1.97, 1.47, 8.78], [-3.94, 0.0, 8.66], [-3.94, 1.48, 10.72], [-3.94, 4.47, 10.72], [-1.97, 2.98, 10.71], [-2.0, 4.48, 12.66], [-2.0, 1.48, 12.66], [-3.97, 0.0, 12.7], [-3.93, 1.51, 14.67], [-3.93, 4.44, 14.67], [-1.99, 2.98, 14.64], [-1.9, 4.43, 16.71], [-1.9, 1.54, 16.71], [-3.82, 0.0, 16.55], [-0.0, 1.57, 6.84], [-0.0, 4.38, 6.84], [-17.72, 2.98, 6.77], [-17.72, 4.48, 8.78], [-17.72, 1.47, 8.78], [-19.69, 0.0, 8.66], [-19.69, 1.48, 10.72], [-0.0, 4.47, 10.72], [-17.72, 2.98, 10.71], [-17.69, 4.45, 12.7], [-17.69, 1.5, 12.7], [-19.68, 0.0, 12.66], [-0.01, 1.57, 14.54], [-0.01, 4.38, 14.54], [-17.67, 2.98, 14.78], [-17.79, 4.59, 16.62], [-17.79, 1.37, 16.62], [-0.09, 5.95, 16.26], [-14.2, 2.17, 29.07], [-10.66, 0.0, 29.07], [-14.2, 3.79, 29.07], [-11.42, 2.97, 28.66], [-13.55, 0.87, 28.33], [-12.08, 0.0, 28.31], [-13.55, 5.09, 28.33], [-12.58, 5.08, 26.83], [-14.06, 0.0, 26.85], [-12.58, 0.88, 26.84], [-14.73, 2.98, 26.3], [-11.95, 3.87, 25.86], [-10.46, 2.98, 25.85], [-11.95, 2.1, 25.86], [-10.97, 2.11, 24.4], [-12.45, 2.96, 24.42], [-10.95, 3.87, 24.41], [-13.1, 0.01, 23.93], [-10.33, 0.9, 23.43], [-13.75, 2.98, 23.39], [-10.33, 5.08, 23.43], [-14.24, 2.1, 21.95], [-10.82, 0.01, 22.0], [-14.24, 3.87, 21.96], [-11.5, 2.98, 21.28], [-13.57, 0.91, 20.95], [-12.1, 0.01, 20.96], [-13.57, 5.07, 20.95], [-12.58, 5.08, 19.47], [-14.1, 0.01, 19.57], [-12.59, 0.9, 19.46], [-14.91, 2.98, 19.07], [-12.0, 3.96, 18.24], [-10.48, 2.99, 18.33], [-12.0, 2.02, 18.24], [-9.28, 5.15, 29.07], [-5.74, 2.98, 29.07], [-9.28, 0.81, 29.07], [-6.5, 5.95, 28.66], [-8.63, 3.84, 28.33], [-7.16, 2.98, 28.31], [-8.62, 2.11, 28.33], [-7.66, 2.11, 26.83], [-9.14, 2.98, 26.85], [-7.66, 3.86, 26.84], [-9.81, 5.95, 26.3], [-7.03, 0.89, 25.86], [-5.53, 0.01, 25.85], [-7.03, 5.08, 25.86], [-6.05, 5.08, 24.4], [-7.53, 5.94, 24.42], [-6.03, 0.89, 24.41], [-8.18, 2.98, 23.93], [-5.43, 3.87, 23.44], [-8.83, 0.01, 23.42], [-5.43, 2.11, 23.44], [-9.33, 5.07, 22.01], [-5.93, 2.99, 22.0], [-9.33, 0.91, 22.01], [-6.58, 5.95, 21.37], [-8.71, 3.87, 20.99], [-7.22, 2.99, 20.96], [-8.71, 2.1, 20.99], [-7.72, 2.1, 19.52], [-9.24, 2.99, 19.52], [-7.72, 3.87, 19.52], [-9.79, 0.01, 19.31], [-7.06, 0.9, 18.49], [-5.55, 0.01, 18.5], [-7.06, 5.07, 18.5], [-4.36, 2.17, 29.07], [-0.82, 0.0, 29.07], [-4.36, 3.79, 29.07], [-1.58, 2.97, 28.66], [-3.7, 0.87, 28.33], [-2.23, 0.0, 28.31], [-3.7, 5.09, 28.33], [-2.74, 5.08, 26.83], [-4.22, 0.0, 26.85], [-2.74, 0.88, 26.84], [-4.89, 2.98, 26.3], [-2.11, 3.87, 25.86], [-0.61, 2.98, 25.85], [-2.11, 2.1, 25.86], [-1.13, 2.11, 24.4], [-2.6, 2.96, 24.42], [-1.11, 3.87, 24.41], [-3.26, 0.01, 23.93], [-0.48, 0.9, 23.45], [-3.93, 2.98, 23.43], [-0.47, 5.08, 23.44], [-4.45, 2.11, 22.02], [-1.01, 0.01, 22.04], [-4.45, 3.87, 22.02], [-1.66, 2.98, 21.44], [-3.84, 0.89, 21.09], [-2.34, 0.01, 21.11], [-3.84, 5.09, 21.09], [-2.82, 5.08, 19.69], [-4.29, 0.01, 19.62], [-2.82, 0.89, 19.69], [-4.86, 2.98, 19.13], [-2.21, 3.85, 18.76], [-0.79, 2.98, 18.65], [-2.21, 2.12, 18.76], [-19.13, 5.15, 29.07], [-15.59, 2.98, 29.07], [-19.12, 0.81, 29.07], [-16.35, 5.95, 28.66], [-18.47, 3.84, 28.33], [-17.0, 2.98, 28.31], [-18.47, 2.11, 28.33], [-17.5, 2.11, 26.83], [-18.98, 2.98, 26.85], [-17.5, 3.86, 26.84], [-19.65, 5.95, 26.3], [-16.87, 0.89, 25.86], [-15.38, 0.01, 25.85], [-16.88, 5.08, 25.86], [-15.9, 5.08, 24.4], [-17.37, 5.94, 24.42], [-15.87, 0.89, 24.41], [-18.02, 2.98, 23.93], [-15.24, 3.88, 23.4], [-18.68, 0.01, 23.41], [-15.24, 2.1, 23.4], [-19.2, 5.08, 21.99], [-15.75, 2.99, 21.98], [-19.2, 0.9, 21.99], [-16.43, 0.01, 21.31], [-18.59, 3.87, 21.0], [-17.1, 2.99, 21.01], [-18.59, 2.11, 21.0], [-17.58, 2.11, 19.56], [-19.07, 2.99, 19.51], [-17.58, 3.86, 19.55], [-0.03, 0.0, 19.17], [-16.93, 0.91, 18.59], [-15.48, 0.02, 18.68], [-16.92, 5.07, 18.58]], "relaxed_positions_A": [[-15.75, 1.57, 6.84], [-15.75, 4.38, 6.84], [-13.78, 2.98, 6.77], [-13.78, 4.48, 8.78], [-13.78, 1.47, 8.78], [-15.75, 0.0, 8.66], [-15.75, 1.48, 10.72], [-15.75, 4.47, 10.72], [-13.78, 2.98, 10.71], [-13.82, 4.47, 12.66], [-13.82, 1.48, 12.66], [-15.76, 5.95, 12.72], [-15.7, 1.48, 14.73], [-15.7, 4.47, 14.73], [-13.78, 2.98, 14.67], [-13.61, 4.38, 16.66], [-13.61, 1.57, 16.67], [-15.63, 5.95, 16.7], [-11.82, 1.57, 6.84], [-11.82, 4.38, 6.84], [-9.85, 2.98, 6.77], [-9.85, 4.48, 8.78], [-9.85, 1.47, 8.78], [-11.81, 0.0, 8.66], [-11.81, 1.48, 10.72], [-11.81, 4.47, 10.72], [-9.84, 2.98, 10.71], [-9.8, 4.47, 12.67], [-9.8, 1.48, 12.67], [-11.81, 5.96, 12.63], [-11.8, 1.54, 14.5], [-11.8, 4.42, 14.5], [-9.83, 2.98, 14.66], [-10.07, 4.4, 16.74], [-10.08, 1.56, 16.74], [-11.84, 5.95, 16.32], [-7.88, 1.57, 6.84], [-7.88, 4.38, 6.84], [-5.91, 2.98, 6.77], [-5.91, 4.48, 8.78], [-5.91, 1.47, 8.78], [-7.88, 0.0, 8.66], [-7.88, 1.48, 10.72], [-7.88, 4.47, 10.72], [-5.91, 2.98, 10.71], [-5.94, 4.45, 12.74], [-5.94, 1.51, 12.74], [-7.86, 0.0, 12.74], [-7.92, 1.48, 14.77], [-7.92, 4.48, 14.77], [-5.94, 2.98, 14.78], [-5.85, 4.56, 16.71], [-5.85, 1.41, 16.71], [-8.08, 0.0, 16.75], [-3.94, 1.57, 6.84], [-3.94, 4.38, 6.84], [-1.97, 2.98, 6.77], [-1.97, 4.48, 8.78], [-1.97, 1.47, 8.78], [-3.94, 0.0, 8.66], [-3.94, 1.48, 10.72], [-3.94, 4.47, 10.72], [-1.97, 2.98, 10.71], [-1.99, 4.47, 12.68], [-1.99, 1.48, 12.68], [-3.97, 0.0, 12.7], [-3.94, 1.52, 14.66], [-3.94, 4.44, 14.66], [-1.98, 2.98, 14.67], [-1.9, 4.41, 16.71], [-1.9, 1.55, 16.71], [-3.81, 0.0, 16.53], [-0.0, 1.57, 6.84], [-0.0, 4.38, 6.84], [-17.72, 2.98, 6.77], [-17.72, 4.48, 8.78], [-17.72, 1.47, 8.78], [-19.69, 0.0, 8.66], [-19.69, 1.48, 10.72], [-0.0, 4.47, 10.72], [-17.72, 2.98, 10.71], [-17.68, 4.45, 12.7], [-17.68, 1.51, 12.7], [-19.67, 0.0, 12.66], [0.0, 1.57, 14.54], [0.0, 4.39, 14.55], [-17.66, 2.98, 14.79], [-17.78, 4.59, 16.63], [-17.77, 1.37, 16.63], [-0.08, 5.96, 16.27], [-14.19, 2.17, 29.11], [-10.65, 0.01, 29.1], [-14.19, 3.79, 29.11], [-11.41, 2.98, 28.69], [-13.54, 0.87, 28.37], [-12.07, 0.01, 28.34], [-13.54, 5.09, 28.36], [-12.57, 5.09, 26.87], [-14.05, 0.01, 26.89], [-12.57, 0.88, 26.87], [-14.72, 2.98, 26.33], [-11.94, 3.87, 25.89], [-10.44, 2.99, 25.89], [-11.94, 2.1, 25.9], [-10.96, 2.11, 24.43], [-12.44, 2.97, 24.45], [-10.94, 3.87, 24.44], [-13.09, 0.01, 23.96], [-10.33, 0.89, 23.48], [-13.74, 2.98, 23.44], [-10.33, 5.08, 23.48], [-14.25, 2.1, 21.99], [-10.83, 0.01, 22.05], [-14.25, 3.87, 22.0], [-11.49, 2.98, 21.48], [-13.58, 0.92, 21.0], [-12.11, 0.01, 21.02], [-13.58, 5.06, 21.0], [-12.59, 5.08, 19.51], [-14.12, 0.01, 19.62], [-12.59, 0.89, 19.51], [-14.93, 2.99, 19.08], [-12.02, 3.94, 18.29], [-10.51, 2.98, 18.41], [-12.02, 2.03, 18.29], [-9.27, 5.15, 29.11], [-5.73, 2.98, 29.1], [-9.27, 0.81, 29.11], [-6.49, 5.95, 28.69], [-8.61, 3.85, 28.37], [-7.15, 2.98, 28.34], [-8.61, 2.11, 28.36], [-7.65, 2.11, 26.87], [-9.13, 2.98, 26.89], [-7.65, 3.86, 26.87], [-9.8, 5.96, 26.33], [-7.02, 0.89, 25.89], [-5.52, 0.01, 25.89], [-7.02, 5.08, 25.9], [-6.04, 5.09, 24.43], [-7.51, 5.94, 24.45], [-6.02, 0.89, 24.44], [-8.17, 2.99, 23.96], [-5.43, 3.87, 23.48], [-8.82, 0.01, 23.46], [-5.43, 2.11, 23.48], [-9.32, 5.07, 22.04], [-5.94, 2.99, 22.04], [-9.32, 0.9, 22.04], [-6.57, 5.96, 21.53], [-8.72, 3.87, 21.03], [-7.22, 2.99, 21.01], [-8.72, 2.1, 21.03], [-7.73, 2.1, 19.56], [-9.27, 2.98, 19.58], [-7.73, 3.87, 19.56], [-9.83, 0.01, 19.34], [-7.09, 0.9, 18.53], [-5.59, 0.01, 18.54], [-7.09, 5.07, 18.53], [-4.35, 2.17, 29.11], [-0.81, 0.01, 29.1], [-4.34, 3.79, 29.11], [-1.57, 2.98, 28.69], [-3.69, 0.87, 28.37], [-2.22, 0.01, 28.34], [-3.69, 5.09, 28.36], [-2.72, 5.09, 26.87], [-4.21, 0.01, 26.89], [-2.73, 0.88, 26.87], [-4.88, 2.98, 26.33], [-2.1, 3.87, 25.89], [-0.6, 2.99, 25.89], [-2.1, 2.1, 25.9], [-1.12, 2.11, 24.43], [-2.59, 2.97, 24.45], [-1.09, 3.87, 24.44], [-3.24, 0.01, 23.96], [-0.48, 0.9, 23.48], [-3.92, 2.99, 23.47], [-0.48, 5.08, 23.48], [-4.44, 2.11, 22.05], [-1.01, 0.01, 22.07], [-4.44, 3.87, 22.05], [-1.67, 2.99, 21.54], [-3.84, 0.88, 21.11], [-2.34, 0.01, 21.11], [-3.84, 5.09, 21.11], [-2.83, 5.08, 19.69], [-4.33, 0.01, 19.64], [-2.83, 0.89, 19.69], [-4.87, 2.99, 19.16], [-2.21, 3.84, 18.78], [-0.78, 2.99, 18.62], [-2.21, 2.13, 18.78], [-19.12, 5.15, 29.11], [-15.57, 2.98, 29.1], [-19.11, 0.81, 29.11], [-16.33, 5.95, 28.69], [-18.46, 3.85, 28.37], [-16.99, 2.98, 28.34], [-18.46, 2.11, 28.36], [-17.49, 2.11, 26.87], [-18.97, 2.98, 26.89], [-17.49, 3.86, 26.87], [-19.64, 5.96, 26.33], [-16.86, 0.89, 25.89], [-15.37, 0.01, 25.89], [-16.86, 5.08, 25.9], [-15.89, 5.09, 24.43], [-17.36, 5.94, 24.45], [-15.86, 0.89, 24.44], [-18.01, 2.99, 23.96], [-15.25, 3.88, 23.45], [-18.67, 0.01, 23.45], [-15.24, 2.1, 23.45], [-19.2, 5.08, 22.02], [-15.77, 2.99, 22.02], [-19.2, 0.9, 22.02], [-16.42, 0.01, 21.43], [-18.6, 3.87, 21.03], [-17.09, 2.99, 21.04], [-18.6, 2.11, 21.03], [-17.59, 2.11, 19.59], [-19.09, 2.99, 19.54], [-17.59, 3.87, 19.59], [-0.06, 0.01, 19.24], [-16.96, 0.89, 18.63], [-15.48, 0.02, 18.72], [-16.96, 5.09, 18.62]], "largest_force_eV_per_A": 0.029}, "run_times": ["structure search with the learned potential PET-MAD and D3 (230 atoms): 423 s on 16 vCPUs (AMD EPYC).", "r²SCAN+rVV10 relaxation of a slab in our DFT code, 3 runs (90 to 230 atoms): 165 to 1,180 s each on 16 vCPUs (AMD EPYC, Intel Xeon).", "r²SCAN+rVV10 single point of a slab in our DFT code, 3 runs (90 to 230 atoms): 59 to 383 s each on 16 vCPUs (AMD EPYC)."]}